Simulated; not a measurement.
{"material": "anatase TiO₂ with 2 Y for Ti and 1 Mo for Ti in 8 formula units, in the lowest arrangement found, stress-free", "wanted": "its permittivity, soft modes and gap, as a capacitor's dielectric", "series": ["anatase TiO₂ with 2 Y for Ti in 8 formula units, made neutral, in the lowest arrangement found, stress-free: what makes it neutral changes", "anatase TiO₂ with 2 M for Ti and 1 Mo for Ti in 8 formula units, in the lowest arrangement found, stress-free: M changes", "anatase TiO₂ with n times 2 Y for Ti and 1 Mo for Ti, in the lowest arrangement found, stress-free: the share changes", "anatase TiO₂ with 2 Y for Ti and 1 M for Ti in 8 formula units, in the lowest arrangement found, stress-free: M changes"], "method": "Plane-wave PAW DFT in VASP 6.6.1 (a patched build, r10), at 0 K and without spin, in a neutral periodic cell, Ti₅Y₂MoO₁₆. It has a cutoff of 600 eV, mostly the GW potentials, a correction for Pulay stress, and 8 k-points, moved a quarter of a step off Γ. The learned potential PET-MAD relaxed all 6 distinct arrangements of the added and missing atoms. It then searched for distortions from 190 shaken starts, and PBEsol relaxed its lowest 2 minima and went on from the lowest. The arrangements had two searches, of which the second and longer favoured symmetric ones, and replaced the first only if PBEsol put it 3 meV per formula unit lower. As the cell repeats, its added Y and Mo atoms form endless sheets of sites under 4 Å apart. Each functional relaxed the atoms and the lattice itself, and went on downhill wherever a vibration at Γ was unstable, alone or with a strain, whose stiffness was taken from the learned potential. So only distortions with this cell's period were tried. Force constants are by central differences: along all 69 directions in PBEsol, and along the soft and polar ones (15 in r²SCAN+rVV10 and 22 in the LDA) in the others, with PBEsol's between the rest. Optical permittivities and Born charges are by perturbation theory, which VASP doesn't have for meta-GGAs. So each permittivity that is labelled r²SCAN+rVV10 has that functional's structure and forces, but PBEsol's optical part and Born charges on that structure. For fields of 1 MV/cm, the atoms are relaxed at fixed strain under the field's forces on their zero-field Born charges, with the symmetry that the field leaves. Gaps are on a finer mesh through Γ. A hybrid's is for the r²SCAN+rVV10 structure, as PBEsol's gap there plus the hybrid's change from it on a coarse mesh. The dielectric-dependent hybrid is PBE0 with its share of exact exchange set to 1 over PBEsol's mean optical permittivity there.", "definitions": "Permittivities are relative and at fixed strain, for one domain with classical ions at 0 K, and have no part from moving walls, hopping defects or carriers. a, b and c are the conventional axes of the ideal anatase structure, as this cell deforms them. Where it shears them, values along a, b and c are along the three perpendicular directions that lie nearest to them. A mean is a third of the trace. A numerical range is for every force constant being 0.1 eV/Å² stiffer or softer, and a permittivity is given as over a value where a direction that carries a dipole is too flat to resolve. The permittivity between two fields is the change in electric displacement over the change in field, each applied to the relaxed cell. An axis's soft mode is the lowest transverse vibration that gives at least a tenth of the ions' permittivity along it, or else the one that gives most. Where several give about a tenth, a slight change in the forces can change which that is. A negative frequency is an imaginary one. A polar distortion is one that allows a polarisation which the ions on their ideal sites wouldn't, and may be only a dopant's off-centring. Shifts are from the nearest ideal sites, less the anions' mean shift. Their polarisation has no part from the electrons, and includes that of the atoms that move around a dopant or vacancy, which isn't ferroelectricity. Space groups hold within 0.012 Å, and coordinations are Hoppe's effective ones. A cell's framework is the bonds of the cations on Ti's sites, up to 1.3 times each one's mean length. The cell counts as its phase while it keeps most of the ideal framework's bonds, gains few others, and keeps roughly its shape, so it may be tilted, distorted, or rebuilt around a dopant.", "known_errors": ["Against measurements, where the first method is judged by marks that were set beforehand. In these checks alone, a cell with any polar distortion counts as having a 1/ε of 0, since none of the measured crystals is ferroelectric.", "1/ε of rutile, anatase, SnO₂ and GeO₂ at room temperature, in r²SCAN+rVV10, PBEsol and the LDA: 7 values are off by a mean 27%, 31% and 21%, or with signs −23%, −31% and −19% (mark 20%). That misses.", "1/ε of rutile, titanates and BaZrO₃ under 50 K, in r²SCAN+rVV10, PBEsol and the LDA: 6 values are off by a mean 32%, 49% and 31%, or with signs −27%, −49% and −2.7% (mark 20%). That misses.", "1/ε between undoped oxides or their axes, in r²SCAN+rVV10, PBEsol and the LDA: 20 changes are off by 23%, 24% and 26% of their mean size (mark 50%); the sign is right in 20, 20 and 20 of 20 (mark 80%). That passes. Scored again afterwards, with each polar cell's own permittivity: 20 changes are off by 24%, 26% and 26% of their mean size; the sign is right in 20, 19 and 20 of 20.", "1/ε with doping or alloying, in rutile, perovskites and MgO, where Al in rutile has only a sign, in r²SCAN+rVV10, PBEsol and the LDA: 7 changes are off by 132%, 122% and 136% of their mean size (mark 50%); the sign is right in 8, 5 and 7 of 10 (mark 80%). That misses. Scored again afterwards, with each polar cell's own permittivity: 7 changes are off by 62%, 72% and 63% of their mean size; the sign is right in 8, 6 and 7 of 10.", "SrTiO₃'s permittivity between ±1 MV/cm at room temperature, from a fit that is probably extrapolated, and which of two directions in rutile a field lowers more, in r²SCAN+rVV10, PBEsol and the LDA: 1 value is off by 39%, 54% and 17%, or with signs 39%, 54% and 17% (mark 30%); the sign is right in 1, 1 and 1 of 1 (mark 100%). That misses.", "Undoped oxides' soft modes at room temperature, in r²SCAN+rVV10, PBEsol and the LDA: 11 values are off by a mean 17%, 27% and 15%, or with signs −14%, −27% and −9% (mark 15%). That misses.", "Undoped oxides' lattice constants at room temperature, in r²SCAN+rVV10, PBEsol and the LDA: 12 values are off by a mean 0.2%, 0.3% and 1.2%, or with signs −0.2%, −0.3% and −1.2% (mark 0.5%). That passes.", "Undoped oxides' optical permittivity, which for the first method is PBEsol's on its structure, in r²SCAN+rVV10, PBEsol and the LDA: 7 values are off by a mean 15%, 16% and 15%, or with signs 15%, 16% and 15% (mark 10%). That misses.", "Undoped oxides' gaps, mostly optical ones, in HSE06, the dielectric-dependent hybrid, r²SCAN+rVV10, PBEsol and the LDA: 18 values are off by a mean 8%, 6%, 29%, 42% and 40%, or with signs −2.6%, 3.0%, −29%, −42% and −40% (mark 10%); 11 changes are off by 38%, 20%, 38%, 48% and 43% of their mean size (mark 50%); the sign is right in 10, 11, 10, 9 and 10 of 11 (mark 80%). That passes.", "A ferroelectric cell's permittivity is that of one frozen domain. So a dopant or strain that makes it more polar can lower it here, and yet raise it at room temperature, by bringing the Curie point nearer. No such permittivity has a check against measurements.", "A finer k-mesh moved a soft mode's force constant by up to 0.1 eV/Å² in rutile, anatase and SrTiO₃, which is about 3% of a permittivity of 100, and 30% of one of 1,000. Equivalent axes can differ by as much. Four cases were repeated whole on finer meshes, which moved their gaps by under 1%.", "In the first 63 repeats in Quantum ESPRESSO, with other potentials, PBEsol's 1/ε differed by a median 3%. Soft crystals differed more: KTaO₃'s permittivity was about 330 here and 2,500 there, and BaO's 109 and 75.", "A doped cell is one arrangement, and not an average over them. So the arrangement, and the cell's shape, can decide the sign of a change, and of a trend with the share.", "The learned potential slightly favours polar forms. Of the first 135 cells that were searched again from another seed, two ended lower, by 1 and 4 meV per formula unit. "], "doubts": ["Some of these results are doubtful; see the notes after them."], "static_permittivity_along_a_b_c": {"r²SCAN+rVV10": [30.4, 49.2, 17.3], "PBEsol": [32.8, 53.4, 18.1], "LDA": [27.3, 92.4, 16.5]}, "mean_static_permittivity": {"r²SCAN+rVV10": 32.3, "PBEsol": 34.8, "LDA": 45.4}, "principal_static_permittivities": {"r²SCAN+rVV10": [16.4, 30.3, 50.2], "PBEsol": [17.1, 32.7, 54.5], "LDA": [16.0, 27.2, 93.0]}, "optical_permittivity_along_a_b_c": {"PBEsol on the r²SCAN+rVV10 structure": [5.55, 5.87, 5.13], "PBEsol": [5.55, 5.88, 5.15], "LDA": [5.61, 6.01, 5.2]}, "along b (the most polarisable axis in PBEsol)": {"static_permittivity's_numerical_range": {"r²SCAN+rVV10": [46.9, 52.7], "PBEsol": [50.6, 58.1], "LDA": [82.7, 110]}, "permittivity_between_fields_of_±1_MV_per_cm": {"r²SCAN+rVV10": 86.7, "PBEsol": 88.8, "LDA": 63.4}, "polarisation_gained_in_each_field_uC_per_cm2": {"r²SCAN+rVV10": [3.5, 11.69], "PBEsol": [3.66, 11.89], "LDA": [5.39, 5.67]}, "energy_stored_in_each_field_J_per_cm3": {"r²SCAN+rVV10": [1.67, 2.95], "PBEsol": [1.71, 2.44], "LDA": [2.32, 2.4]}}, "soft_mode_along_a_b_c_per_cm": {"r²SCAN+rVV10": [232, 64, 154], "PBEsol": [224, 62, 146], "LDA": [231, 56, 405]}, "its_share_of_the_ions'_permittivity": {"r²SCAN+rVV10": [0.2, 0.17, 0.09], "PBEsol": [0.17, 0.18, 0.11], "LDA": [0.17, 0.38, 0.09]}, "the_cell's_lowest_and_highest_optical_vibration_per_cm": {"PBEsol": [46, 852]}, "gap_eV": {"r²SCAN+rVV10": 2.55, "PBEsol": 2.25, "LDA": 2.2, "HSE06": 3.57, "dielectric-dependent hybrid": 3.74}, "dielectric-dependent_hybrid's_share_of_exact_exchange": 0.181, "space_group": {"r²SCAN+rVV10": "P1, with a polar distortion", "PBEsol": "P1, with a polar distortion", "LDA": "P1, with a polar distortion"}, "a_b_c_A": {"r²SCAN+rVV10": [3.72, 3.829, 10.612], "PBEsol": [3.716, 3.819, 10.616], "LDA": [3.688, 3.78, 10.521]}, "angles_deg": {"r²SCAN+rVV10": [100.3, 89.7, 93.1], "PBEsol": [100.2, 89.7, 93.1], "LDA": [100.1, 89.9, 93.0]}, "volume_per_formula_unit_A3": {"r²SCAN+rVV10": 37.12, "PBEsol": 37.01, "LDA": 36.04}, "mean_polar_shift_of_Ti_along_a_b_c_A": {"r²SCAN+rVV10": [0.003, -0.124, 0.014], "PBEsol": [0.003, -0.125, 0.011], "LDA": [0.001, -0.147, 0.013]}, "polarisation_of_the_ions'_shifts_by_formal_charges_uC_per_cm2": {"r²SCAN+rVV10": 12.6, "PBEsol": 12.5, "LDA": 10.8}, "what_explains_them_in_r²SCAN+rVV10": {"by_element": {"Ti": {"mean_bond_A": 1.927, "shortest_bond_A": 1.84, "coordination": 5.5, "largest_shift_A": 0.78, "mean_PBEsol_born_charge_along_a_b_c_e": [6.03, 6.03, 4.69]}, "Y": {"mean_bond_A": 2.297, "shortest_bond_A": 2.175, "coordination": 6.6, "largest_shift_A": 0.75, "mean_PBEsol_born_charge_along_a_b_c_e": [4.33, 4.66, 4.55]}, "Mo": {"mean_bond_A": 1.841, "shortest_bond_A": 1.799, "coordination": 4.9, "largest_shift_A": 0.79, "mean_PBEsol_born_charge_along_a_b_c_e": [4.59, 6.82, 5.4]}, "O": {"largest_shift_A": 1.26, "mean_PBEsol_born_charge_along_a_b_c_e": [-2.71, -2.89, -2.37]}}, "framework's_bonds": {"ideal": 48, "lost": 2, "new": 2}, "valence_edge": {"over_the_mean_potential_at_the_oxygen_cores_eV": 122.38, "elements'_shares": {"O": 0.95}}, "conduction_edge": {"over_the_mean_potential_at_the_oxygen_cores_eV": 124.93, "elements'_shares": {"Mo": 0.63, "O": 0.17, "Ti": 0.1, "Y": 0.1}}}, "changes": {"from": "anatase TiO₂, stress-free", "1000 over the mean static permittivity": {"r²SCAN+rVV10": 10.0, "PBEsol": 9.5, "LDA": -0.4, "methods_agree_on_the_sign": "too close to tell"}, "the permittivity between fields of ±1 MV/cm along the most polarisable axis": {"r²SCAN+rVV10": 29.4, "PBEsol": 26.2, "LDA": 10.3, "methods_agree_on_the_sign": "yes"}, "the gap, in eV": {"r²SCAN+rVV10": 0.0, "PBEsol": 0.11, "LDA": 0.09, "HSE06": -0.12, "dielectric-dependent hybrid": 0.24, "methods_agree_on_the_sign": "no"}}, "r²SCAN+rVV10_structure": {"cell_A": [[3.616, 3.708, -0.357], [3.82, -3.913, 0.37], [-0.015, 0.906, -10.574]], "fractional_positions": {"Ti": "0.9130 0.5879 0.4706; 0.2263 0.2659 0.2484; 0.0414 0.9587 0.0126; 0.7247 0.7783 0.2475; 0.5118 0.4914 0.0163", "Y": "0.4073 0.0959 0.5048; 0.3481 0.6508 0.7269", "Mo": "0.8332 0.1656 0.7831", "O": "0.9468 0.5302 0.2787; 0.1110 0.2964 0.6950; 0.0136 0.9020 0.8222; 0.4666 0.0451 0.2805; 0.2737 0.2277 0.0412; 0.1286 0.3039 0.4261; 0.5999 0.9905 0.6955; 0.9904 0.0111 0.1962; 0.1535 0.7684 0.5597; 0.2922 0.7105 0.9598; 0.6309 0.4450 0.8241; 0.6320 0.4509 0.5616; 0.7703 0.7288 0.0520; 0.7298 0.8542 0.4271; 0.7910 0.2115 0.9673; 0.4640 0.5293 0.2028"}}, "notes_on_the_results": {"doubts": ["The anatase cell is partly rebuilt, since its framework has 2 bonds that the ideal phase lacks.", "In r²SCAN+rVV10 and PBEsol a field of 1 MV/cm seems to switch the cell to another polarisation or form, which may even lie slightly lower, so the permittivity between the fields includes that jump, and may not be reversible.", "In r²SCAN+rVV10, PBEsol and the LDA the cell is polar, so its permittivity may be a frozen ferroelectric's, and far from that at room temperature."]}, "run_times": ["a search with the learned potential PET-MAD (24 atoms): 124 s on 16 vCPUs (Intel Xeon).", "a search with the learned potential PET-MAD (24 atoms): 207 s on 32 vCPUs (Intel Xeon).", "PBEsol relaxation in VASP, 3 runs (24 atoms): 211 to 239 s each on 16 vCPUs (AMD EPYC).", "PBEsol forces on displaced atoms in VASP, 6 runs (24 atoms): 899 to 1,863 s each on 16 vCPUs (AMD EPYC, Intel Xeon).", "r²SCAN+rVV10 relaxation in VASP (24 atoms): 754 s on 16 vCPUs (AMD EPYC).", "PBEsol permittivity and Born charges by perturbation theory in VASP, 2 runs (24 atoms): 735 s each on 16 vCPUs (AMD EPYC).", "r²SCAN+rVV10 forces on displaced atoms in VASP, 4 runs (24 atoms): 721 to 1,144 s each on 16 vCPUs (AMD EPYC, Intel Xeon).", "r²SCAN+rVV10 relaxation under constant forces in VASP, 3 runs (24 atoms): 992 to 1,313 s each on 16 vCPUs (AMD EPYC).", "r²SCAN+rVV10 levels on a fine mesh in VASP (24 atoms): 458 s on 16 vCPUs (Intel Xeon).", "PBEsol relaxation under constant forces in VASP, 2 runs (24 atoms): 236 to 558 s each on 16 vCPUs (AMD EPYC).", "PBEsol levels on a fine mesh in VASP, 2 runs (24 atoms): 304 to 415 s each on 16 vCPUs (AMD EPYC).", "LDA relaxation in VASP (24 atoms): 225 s on 16 vCPUs (Intel Xeon).", "LDA forces on displaced atoms in VASP, 5 runs (24 atoms): 139 to 518 s each on 16 vCPUs (AMD EPYC, Intel Xeon).", "LDA permittivity and Born charges by perturbation theory in VASP (24 atoms): 491 s on 16 vCPUs (AMD EPYC).", "LDA relaxation under constant forces in VASP, 2 runs (24 atoms): 188 to 205 s each on 16 vCPUs (Intel Xeon).", "LDA levels on a fine mesh in VASP (24 atoms): 341 s on 16 vCPUs (AMD EPYC).", "HSE06 single point in VASP (24 atoms): 731 s on 32 vCPUs (Intel Xeon).", "dielectric-dependent hybrid single point in VASP (24 atoms): 1,109 s on 32 vCPUs (AMD EPYC)."]}